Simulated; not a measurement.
{"formula": "Cu2MgSiSe3S", "space_group": "Cm", "property": "point defect", "of": {"defect": "S vacancy"}, "method": {"name": "DD-RSH-CAM supercell at one k-point, with the atoms held where r²SCAN left them after a search in PBEsol, and corrected for its size", "program": "VASP 6.6.1, with our DFT code for the band gap and the permittivities, and pydefect 0.10.1 for the correction", "known_error": "Seven anion vacancies' levels were 0.2 eV from measured ones on average."}, "notes": ["Charges from +2 to 0 were calculated, in a supercell of 48 atoms whose images lie 10.3 Å apart. There, at one mean-value k-point, away from Γ, VASP relaxed eight defect structures with PBEsol, and then, with r²SCAN, the best at each charge that the defect held. A relaxation stops, often at its first step in the second functional, once it is predicted to gain under 4 meV more in the first or 8 meV in the second, and that gain is counted. One that runs out of steps may have up to 50 meV left. The size correction (after Kumagai and Oba) uses a static permittivity of 8.8 to 9.1 by axis.", "Only the nearest neighbours are listed, so longer bonds may be left out.", "The remaining notes are on the crystal's structure and ground state.", "r²SCAN puts Cu's and Ag's filled d levels too high, so such a compound's gap is typically 0.6 to 1.1 eV too narrow, and can close."], "caution": "Some of these results are doubtful; see the notes after them.", "values": {"host_band_gap_eV": 2.85, "stable_charges": null, "transition_levels": [{"charges": "+2/0", "above_valence_band_eV": 0.9, "below_conduction_band_eV": 1.96}]}, "structure": {"cell": {"a": 7.922, "b": 7.937, "c": 6.629, "beta": 126.18}, "sites": [["Cu", "4b", 0, 0.2359, 0], ["Mg", "2a", 0.4812, 0, 0.4739], ["Si", "2a", 0.9988, 0, 0.4828], ["Se", "2a", 0.6395, 0, 0.2252], ["Se", "4b", 0.1235, 0.2298, 0.7423], ["S", "2a", 0.0955, 0, 0.2384]], "relaxed_in": "r²SCAN", "starting_structure": "a calculated one from the Open Quantum Materials Database"}, "ground_state": {"method": "r²SCAN", "program": "our DFT code", "energy_above_hull_meV_per_atom": 20, "magnetic_order": "none"}, "notes_on_the_results": {"notes": ["VASP then ran DD-RSH-CAM on three of the defect's structures and on the perfect cell, with the atoms held. Those are the states that were stable in r²SCAN or might become so, and the hybrid hasn't tested any other charge. The valence-band top is the perfect cell's highest level, moved by r²SCAN's step from its k-point to the true top, and the gap of 2.9 eV is DD-RSH-CAM's by our DFT code. DD-RSH-CAM's share of exact exchange falls from 100% at short range to 14% at long range, which is the inverse of the crystal's electronic permittivity, and is half way between at 0.4 Å. In our tests DD-RSH-CAM gives Cu₂O its measured gap, but makes those of CuCl, CuBr and CuI 0.5 to 0.8 eV too wide.", "The study in r²SCAN has these doubts. A separate search, for the crystal's doping limits, found this defect lower, with a formation energy at the valence-band top of 4.02 eV at a charge of −1 and 6.35 eV at −2. So which charges are stable isn't settled, nor is any level or energy that this undercuts. With the Fermi level at the conduction-band bottom, Se on S's site and a distant vacancy of Se together cost 0.9 eV less, so there this vacancy may turn into such a pair. The hybrid ran only on its structures, so a level beside a charge of −1 and −2 isn't settled here either.", "As the Fermi level rises through the gap, the defect's charge seems to go from +2 to 0. (+2/0) lies 0.90 eV above the valence-band top and 1.96 eV below the conduction-band bottom. It takes more than one electron at once (negative U), and there the charge +1 lies 0.28 eV higher. No negative state was found to be stable in the gap.", "Counting from the valence-band top, the study from r²SCAN's energies, in HSE06's gap of 2.2 eV, has (+2/0) at 0.64 eV. That puts (+2/0) 1.58 eV below HSE06's conduction-band bottom.", "At a charge of +2, one Mg atom nearby moves 1.5 Å away from the site, and then has 3 Se at 2.53 Å, 2 Cu at 2.79 to 2.83 Å and 1 S at 3.04 Å. At a charge of 0, its nearest Si (at first 2.16 Å away) moves about 0.35 Å inwards, its 2 nearest Cu (at first 2.27 Å away) move about 0.7 Å outwards, and its nearest Mg (at first 2.48 Å away) moves about 0.45 Å inwards.", "At a charge of +2, DD-RSH-CAM leaves a force of 1.0 eV/Å, net of any in the perfect cell, on an atom, so that state might gain up to some tenths of an eV by relaxing.", "No run was made at a negative charge, since the search stops where PBEsol shows no level of the defect's own for more electrons, so such a state isn't ruled out."]}, "run_times": {"this_property": ["Our DFT code, r²SCAN DFPT permittivity and Born charges with their ground state (8 atoms, 128 k-points, further k-points of its own for the field's response): 37 s on 16 vCPUs (AMD EPYC).", "Our DFT code, RPA@r²SCAN dielectric matrix at one q-point with its ground state (8 atoms, 4 k-points, 702 empty bands, 150 eV screening cutoff): 24 s on 16 vCPUs (AMD EPYC).", "Our DFT code, DD-RSH-CAM single point (8 atoms, 100 k-points): 80 s on 16 vCPUs (AMD EPYC).", "Our DFT code, DD-RSH-CAM's screened stand-in single point with band energies (8 atoms, 100 k-points, bands at 3 k-points): 2.2 min on 16 vCPUs (AMD EPYC).", "Our DFT code, r²SCAN single point (8 atoms, 60 k-points): 13 s on 4 vCPUs (AMD EPYC).", "Our DFT code, HSE06 single point with band energies (8 atoms, 100 k-points, bands at 3 k-points): 94 s on 16 vCPUs (AMD EPYC).", "Our DFT code, r²SCAN single point with band energies (8 atoms, 5×5×5 k-mesh, bands at 4 k-points): 16 s on 4 vCPUs (AMD EPYC).", "Our DFT code, r²SCAN DFPT Γ-point phonons, permittivity and Born charges with their ground state (8 atoms, 128 k-points, further k-points of its own for the field's response): 67 s on 16 vCPUs (AMD EPYC).", "pydefect, finite-size charge corrections, 8 runs: 2 to 3 s each on 4 vCPUs, summing to 17 s.", "Its runs, timed or not, include those on the perfect crystal, and the semilocal search for the defect's structures."]}}